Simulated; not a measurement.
{"formula": "BiNbO4", "space_group": "Pnna", "property": "the electronic and static permittivities, Born charges and optical vibrations at Γ", "method": {"name": "the dielectric response, starting from the crystal as relaxed in PBEsol", "program": "our DFT code", "run_in": "PBEsol", "as_run": ["Our DFT code calculated the response to a field and the vibrations at Γ by perturbation theory in PBEsol, for the relaxed crystal."], "by_quantity": ["birefringence: PBEsol, of the electrons alone, at long wavelengths; in size", "refractive index: PBEsol, of the electrons alone, at long wavelengths"], "in_general": "Perturbation theory gives the electronic permittivity and, except in most magnets, the Born charges. Where it can't take the ground state's functional, another stands in. Harmonic vibrations give the ions' part. Against measurements, r²SCAN's electronic permittivity was typically 5% off (HSE06's 2%), at worst 31% high or 66% low, and the top frequency 3%. Across 120 crystals, r²SCAN's static permittivity was typically 4% off below 20, and 21% above. Our DFT code gives the electrons' response and force constants. A repeat uses VASP. Our own scripts take slopes where runs give only forces or Berry phases, impose symmetry and sum rules, find the modes, and apply Gonze and Lee's formulas."}, "notes": ["Our DFT code calculated the response to a field and the vibrations at Γ by perturbation theory in PBEsol, for the relaxed crystal."], "caution": "Some of these results are doubtful; see the notes after them.", "structure": {"cell": {"a": 5.694, "b": 11.661, "c": 4.991}, "sites": [["Bi", "4c", 0.25, 0, 0.2229], ["Nb", "4d", 0.6488, 0.25, 0.25], ["O", "8e", 0.0807, 0.0989, 0.9149], ["O", "8e", 0.1441, 0.6931, 0.0059]], "relaxed_in": "PBEsol", "starting_structure": "a measured one from the Crystallography Open Database"}, "values": {"electronic_permittivity": 6.24, "static_permittivity": null, "refractive_index": 2.498, "birefringence": 0.118, "lowest_optical_vibration_at_Γ_in_cm⁻¹": 23, "highest_vibration_at_Γ_without_the_longitudinal_shift_in_cm⁻¹": 860, "highest_vibration_at_Γ_with_the_longitudinal_shift_in_cm⁻¹": 860}, "notes_on_the_results": {"notes": ["Electronic permittivity ε∞, with the ions held: 5.99 along a, 6.58 along b and 6.15 along c, with a mean of 6.24. Well below the gap and above the vibrations, the mean gives a refractive index of 2.498, and the birefringence is 0.118.", "Born charges in e, as means over directions: Bi +4.54 (principal values +4.02, +4.22 and +5.39), Nb +7.35, O1 −2.93 (principal values −4.90, −2.87 and −1.03), O2 −3.02 (principal values −5.59, −2.23 and −1.23).", "The static permittivity is too unsure to count as a result. It rests on a polar vibration so soft, at 23 cm⁻¹, that a small error in the forces would change it by more than a fifth. As calculated, the static permittivity would be 23.9 along a, 143 along b and 30.9 along c, with a mean of 66.1. The polar vibrations' mean frequency, weighted by what each adds and taken over inverse squares, is only roughly 38 cm⁻¹.", "Optical vibrations at Γ, without the longitudinal shift, run from 23 to 860 cm⁻¹, and number 69. The lowest one's kinetic energy is 67% Bi and 32% O, and the highest one's 97% O. With the field that a long polar wave brings, the polar vibrations reach 769 cm⁻¹ at most, so the highest frequency is still the 860 of one that isn't polar."], "on_the_method": {"caveats": ["The static permittivity is too unsure to count as a result. It rests on a polar vibration so soft, at 23 cm⁻¹, that a small error in the forces would change it by more than a fifth."]}}, "run_times": {"this_calculation": ["Our DFT code, PBEsol DFPT Γ-point phonons, permittivity and Born charges with their ground state (24 atoms, 24 k-points, 24-point k-mesh for the density and further k-points of its own for the field's response): 32 s on 16 vCPUs (AMD EPYC).", "Our DFT code, PBEsol DFPT Γ-point phonons with their ground state (24 atoms, 120 k-points): 3.3 min on 16 vCPUs (Intel Xeon).", "Together these used 62 vCPU-minutes."]}}